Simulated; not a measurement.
{"formula": "Gd3SbO7", "space_group": "Cmcm", "property": "band gap and magnetic moments under pressure", "method": {"name": "r²SCAN, from cells of slightly less and more volume with the shape and atoms relaxed, at 0 K", "program": "dft", "known_error": "In our tests of r²SCAN on nine mostly stiff crystals without moments, the gap's dE/d ln V was on average 1.0 eV from the measured one and its dE/dP 7 meV per GPa, though a soft crystal's error per GPa can be many times that, and those tests say nothing of a magnet's slopes."}, "notes": ["The slopes leave out spin–orbit coupling, which can change them.", "The remaining notes are on the crystal's structure and ground state.", "The gap in r²SCAN is typically 20 to 30% too narrow, by our tests.", "r²SCAN can choose the wrong magnetic order, or give one to a crystal that really has none."], "caution": "The crystal's structure or ground state is in some doubt; see the notes after the results.", "structure": {"cell": {"a": 7.505, "b": 10.64, "c": 7.556}, "sites": [["Gd", "4a", 0, 0, 0], ["Gd", "8g", 0.2343, 0.2659, 0.25], ["Sb", "4b", 0, 0.5, 0], ["O", "4c", 0, 0.1364, 0.25], ["O", "4c", 0, 0.4351, 0.25], ["O", "4c", 0, 0.8706, 0.25], ["O", "16h", 0.1939, 0.3765, 0.5296]], "relaxed_in": "r²SCAN", "starting_structure": "a calculated one from the Materials Project"}, "values": {"gap_slope_with_pressure_meV_per_GPa": 27.3, "gap_slope_with_log_volume_eV": -4.48, "least_direct_gap_slope_with_log_volume_eV": -4.11, "log_moment_slope_with_log_volume": 0.02, "hydrostatic_bulk_modulus_GPa": 164}, "ground_state": {"method": "r²SCAN", "program": "dft", "energy_above_hull_meV_per_atom": 0, "band_gap_eV": 3.58, "band_gap_with_spin_orbit_eV": 3.57, "magnetic_order": "antiferromagnetic", "kind_of_order_is_decided_in_this_method": false}, "notes_on_the_results": {"notes": ["With 2% less and more volume (steps of 0.02 in ln V), and the shape and atoms relaxed, in the same magnetic order, the pressure changes by +3.43 and −3.13 GPa, which is a bulk modulus of 164 GPa. Each 1% of volume changes a by 0.42%, b by 0.31% and c by 0.27%.", "The r²SCAN gap changes by +89 meV when squeezed and by −90 meV when stretched, so dE/d ln V is −4.48 eV and dE/dP is 27.3 meV per GPa.", "The least direct gap changes by +82 meV when squeezed and by −82 meV when stretched, so its dE/d ln V is −4.11 eV and its dE/dP is 25.0 meV per GPa.", "The integral of the spin density's size, which is 1.92 μB per atom, changes by −0.04% when squeezed and by +0.04% when stretched, so d ln m/d ln V is 0.02.", "The remaining notes are on the crystal's structure and ground state.", "The magnetic order is undecided, since the lowest states are too close to rank with confidence."]}, "run_times": {"this_property": ["r²SCAN relaxation in a fixed cell, 6 runs (22 atoms, 128 k-points, spin-polarised): from 1.9 min (3 steps) to 4.2 min (7 steps) on 16 vCPUs (Intel Xeon), summing to 16 min.", "r²SCAN single point with band energies, 3 runs (22 atoms, 128 k-points, bands at 42 k-points, spin-polarised): 58 s to 1.8 min each on 16 vCPUs (Intel Xeon), summing to 4.1 min.", "Together these used 5.5 vCPU-hours."]}}